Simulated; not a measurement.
{"formula": "EuPu2H8", "space_group": "Immm", "property": "magnetic ground state among collinear orders", "method": {"name": "r²SCAN", "program": "dft", "known_error": "On compounds of Ce, Yb and the actinides in our tests, it told rightly whether a magnet has a net moment or is an antiferromagnet in 29 of 41, and gave moments to 30 of 43 that have no magnetic order."}, "notes": ["The moments are spins alone, and a site's is that within a sphere whose radius is about 0.4 of its atom's shortest bond.", "A label such as H2 counts that element's sites, in the structure's order.", "The values with spin–orbit coupling rest on a further run, with no atom moved and the spins started along c. All the others leave it out. A small change in an actinide's spin doesn't show that the coupling matters little.", "The polarisation is averaged over about 0.1 eV.", "r²SCAN can make the volume of a compound of divalent Eu 5% too small.", "A partly filled 5f shell has several states in r²SCAN, and a calculation can end in one that is up to 0.1 eV per atom above the lowest, with another gap and another ranking of the magnetic orders. In our tests, r²SCAN's volumes for metals with moments on plutonium ran from 6% too small to 10% too large.", "The moments on plutonium are the spins alone, without the orbital moment, which opposes the spin and is usually as large or larger. The real moments on plutonium, and their order, may be quite different, and in many such metals they vanish. With five 5f electrons plutonium's real moment is about 1 μB at most, and with six it is zero, so a larger spin here doesn't mean a larger real moment.", "r²SCAN can give a metal moments that are too large, or that the real one lacks, and can choose the wrong order."], "caution": "Some of these results are doubtful; see the notes after them.", "values": {"magnetic_order": "ferromagnetic", "kind_of_order_is_decided_in_this_method": false, "net_moment_μB_per_formula_unit": 17.0, "magnetisation_T": 1.71, "site_moments_μB": {"Eu": 6.51, "Pu": 4.31, "H2": -0.04}, "spin_polarisation_at_fermi_level_percent": 100, "whole_band_gap_of_the_insulating_spin_eV": 2.32, "with_spin_orbit": {"sizes_of_spin_moments_μB": {"Eu": 6.48, "Pu": 4.13}, "net_spin_moment_μB_per_formula_unit": 16.66}, "without_it_on_the_same_k_points": {"sizes_of_spin_moments_μB": {"Eu": 6.51, "Pu": 4.31}, "net_spin_moment_μB_per_formula_unit": 17.0}, "list_of_orders": [{"order": "parallel spins", "energy_meV_per_magnetic_atom": 0}, {"order": "spins opposed in none of the Pu–Pu pairs at 3.66 Å, none at 3.81 Å and all at 4.08 Å", "energy_meV_per_magnetic_atom": 3.4}, {"order": "spins opposed in half of the Pu–Pu pairs at 3.66 Å, all at 3.81 Å and all at 4.08 Å", "energy_meV_per_magnetic_atom": 9.7}, {"order": "spins opposed in half of the Pu–Pu pairs at 3.66 Å, all at 3.81 Å and none at 4.08 Å", "energy_meV_per_magnetic_atom": 14.6}, {"order": "spins opposed in all of the Pu–Pu pairs at 3.66 Å, none at 3.81 Å and all at 4.08 Å", "energy_meV_per_magnetic_atom": 32}, {"order": "Eu opposed to Pu", "energy_meV_per_magnetic_atom": 35}]}, "structure": {"cell": {"a": 3.813, "b": 5.314, "c": 11.437}, "sites": [["Eu", "2a", 0, 0, 0], ["Pu", "4i", 0, 0, 0.3217], ["H", "4h", 0, 0.2123, 0.5], ["H", "4j", 0.5, 0, 0.1743], ["H", "8l", 0, 0.272, 0.1595]], "relaxed_in": "r²SCAN", "starting_structure": "a guess, made by putting other elements into another crystal's structure, and relaxing or resizing it with learned potentials"}, "ground_state": {"method": "r²SCAN", "program": "dft", "energy_above_hull_meV_per_atom": 1}, "notes_on_the_results": {"notes": ["By their coarse meshes of k-points, the list's energies can be several meV off.", "The magnetic order is undecided, since the lowest states are too close to rank with confidence. One of them has opposed spins and no net moment, and the values are for another.", "This is the lowest state found from 14 collinear starts. The list's distances and energies, per Eu or Pu atom, are from rougher runs with fewer k-points, on the structure relaxed from parallel spins. With the full k-points, and relaxed only where that promised a gain, the best other state lies 3.1 meV per Eu or Pu atom higher. The list leaves out further states, from +14.7 up.", "It is a half-metal, with its gap in the minority spin. r²SCAN puts europium's filled 4f states too high, which often closes a gap, and then makes its magnetic order and spin polarisation unreliable. In that functional the crystal's electrons nearly fill whole bands, so the real one may well be a semiconductor. DFT can miss strong correlation in the 5f bands of plutonium, so the real states at the Fermi level may be quite different."]}}